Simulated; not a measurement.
{"formula": "HfPd2Zn", "space_group": "Pmmn", "property": "relaxed structure and formation energy", "method": {"name": "r²SCAN", "program": "dft", "known_error": "On alloys and other crystals with few anions or none in our tests, it missed measured formation enthalpies by 0.05 eV per atom and volumes by 1.5% on average. Its competing phases and elements may have used any of our builds. Put on one zero, their energies agreed within 0.13 meV per atom in nine of ten, but about one magnetic run in fifty ended in another state."}, "notes": ["A learned potential took the relaxation's first steps, and DFT finished it. No distortion of lower symmetry was looked for, except any that an order of spins or orbitals brings, so the crystal may be unstable against one.", "The values with spin–orbit coupling rest on a further run, with no atom moved. All the others leave it out.", "The hull is built from a list of measured and predicted phases of these elements, in the same method. Most of those were relaxed by a learned potential and then loosely by DFT, which in a few left the potential's cell as it was.", "In our tests the cohesive energies of 22 transition metals missed by 0.4 eV per atom on average, and a compound carries its elements' errors in proportion.", "The states at the Fermi level are averaged over about 0.1 eV.", "The formation energy is relative to hcp Hf, fcc Pd (ferromagnetic in r²SCAN, unlike the real metal; the moments lower that metal by about 10 meV per Pd atom) and hcp Zn."], "caution": "Some of these results are doubtful; see the notes after them.", "structure": {"origin_choice": 2, "cell": {"a": 4.665, "b": 5.696, "c": 4.759}, "sites": [["Hf", "2a", 0.25, 0.25, 0.1708], ["Pd", "4e", 0.25, 0.5016, 0.6823], ["Zn", "2b", 0.25, 0.75, 0.2002]], "relaxed_in": "r²SCAN", "before_relaxation": {"source": "a calculated one from the Open Quantum Materials Database", "space_group": "Pmmn", "origin_choice": 2, "cell": {"a": 4.706, "b": 5.737, "c": 4.792}, "sites": [["Hf", "2a", 0.25, 0.25, 0.1706], ["Pd", "4e", 0.25, 0.5017, 0.6825], ["Zn", "2b", 0.25, 0.75, 0.1977]]}}, "values": {"formation_energy_eV_per_atom": -0.7, "energy_above_hull_meV_per_atom": 0, "cohesive_energy_eV_per_atom": 4.71, "band_gap_eV": 0.0, "states_at_fermi_level_per_eV_per_atom": 0.47, "unenhanced_sommerfeld_coefficient_mJ_per_K2_per_mol_of_atoms": 1.1, "density_g_per_cm3": 11.99, "volume_Å3_per_atom": 15.81, "magnetic_order": "none", "formation_energy_with_spin_orbit_eV_per_atom": -0.7, "band_gap_with_spin_orbit_eV": 0.0, "states_at_fermi_level_with_spin_orbit_per_eV_per_atom": 0.46, "dimensions_of_bonding": 3, "is_polar": false, "nearest_neighbours_Å": {"Pd–Zn": 2.7, "Hf–Pd": 2.73}, "neighbours": {"Hf": "8 Pd (2 at 2.73 and 6 at 2.82 Å) and 4 Zn (2 at 2.85 and 2 at 2.93 Å) [anticuboctahedron]", "Pd": "4 Zn (1 at 2.70, 2 at 2.79 and 1 at 2.84 Å), 4 Hf (1 at 2.73 and 3 at 2.82 Å) and 4 Pd (1 at 2.83, 1 at 2.87 and 2 at 2.91 Å) [anticuboctahedron]", "Zn": "8 Pd (2 at 2.70, 4 at 2.79 and 2 at 2.84 Å) and 4 Hf (2 at 2.85 and 2 at 2.93 Å) [anticuboctahedron]"}, "lowest_mixture_of_other_formulas": [{"formula": "Hf2Pd3Zn", "space_group": "P4mm", "share_of_atoms": 0.75, "formation_energy_eV_per_atom": -0.731, "structure_is_from": "OQMD"}, {"formula": "PdZn", "space_group": "P4/mmm", "share_of_atoms": 0.25, "formation_energy_eV_per_atom": -0.596, "structure_is_from": "the Materials Project"}], "energy_above_that_mixture_meV_per_atom": -2}, "notes_on_the_results": {"notes": ["Learned potentials relaxed some other structures of this formula and put them higher, and DFT didn't calculate them, so one may still be lower. The nearest is in space group Fm-3m, and is estimated to lie about 30 meV per atom higher.", "The relaxed crystal is itself among the listed phases, one from OQMD.", "No lower state came from starting with parallel or opposed spins."]}, "run_times": {"relaxation_and_ground_state": ["The learned potential PET-MAD, first guess at the structure, which DFT may not use (8 atoms): 11 s on 4 vCPUs (Intel Xeon).", "r²SCAN single point, 9 runs (8 atoms): from 9 s (240 k-points, light settings) to 21 s (240 k-points, spin-polarised, light settings) on 4 vCPUs (Intel Xeon), summing to 2.1 min.", "r²SCAN single point, 4 runs (16 atoms, spin-polarised, light settings): from 12 s (120 k-points) to 14 s (128 k-points) on 16 vCPUs, summing to 53 s.", "r²SCAN relaxation, 2 runs (8 atoms): 12 s (300 k-points, 5 steps) and 15 s (756 k-points, 4 steps) on 16 vCPUs (AMD EPYC).", "r²SCAN single point with band energies (8 atoms, 360 k-points, bands at 280 k-points): 10 s on 16 vCPUs (AMD EPYC).", "r²SCAN single point with density of states (8 atoms, 180 k-points, 1,440-point k-mesh for the density of states): 10 s on 16 vCPUs (AMD EPYC).", "r²SCAN+SOC single point with density of states (8 atoms, 180 k-points, 1,440-point k-mesh for the density of states): 31 s on 16 vCPUs (AMD EPYC).", "Together these used 44 vCPU-minutes."]}}